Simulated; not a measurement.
{"formula": "CeCoIn5", "space_group": "P4/mmm", "property": "the elastic constants, and the bulk, shear and Young's moduli, in HSE06+D3", "method": {"name": "small strains in HSE06, starting from the crystal as relaxed in HSE06+D3", "program": "dft", "run_in": "HSE06+D3", "in_general": "The crystal is relaxed in HSE06, with D3 dispersion if its ground state is in HSE06+D3 or has layers, chains or molecules, and strained slightly along each independent direction, in its magnetic order. Each cell's atoms are relaxed on a coarse k-mesh, and r²SCAN's change of stress on a fine one corrects for that, except in magnetic, correlated or nearly gapless insulators. The moduli are Hill's means at 0 K. The DFT code relaxes the crystal and each strained cell's atoms, and gives the stresses. Our own scripts combine them and fit the constants."}, "caution": "Some of these results are doubtful; see the notes after them.", "values": {"bulk_modulus_in_HSE06+D3_in_GPa": null, "shear_modulus_in_HSE06+D3_in_GPa": null, "Young's_modulus_in_HSE06+D3_in_GPa": null}, "structure": {"cell": {"a": 4.594, "c": 7.418}, "sites": [["Ce", "1a", 0, 0, 0], ["Co", "1b", 0, 0, 0.5], ["In", "1c", 0.5, 0.5, 0], ["In", "4i", 0, 0.5, 0.305]], "relaxed_in": "HSE06+D3", "starting_structure": "a measured one from the Crystallography Open Database"}, "notes_on_the_results": {"notes": ["There are no reliable elastic constants in HSE06+D3. A strained cell lies 4.4 meV per atom lower than it would if its stress were linear in the strain, so the stresses give no reliable elastic constants. That can happen where a strain lets an open shell's orbitals or spins settle into another state, or where the crystal is near an instability.", "A linear fit to the stresses all the same gives, in GPa, C₁₁ = 119, C₁₂ = 20.6, C₁₃ = 36.6, C₃₃ = 139, C₄₄ = 15.7, C₆₆ = 51.8 (atoms relaxed under strains of about 2%, x along a and y in the plane of a and b). Hill's mean of those gives a bulk modulus of 62.2 GPa and a shear modulus of 30.9 GPa. These numbers may be far off, and don't count as results."]}, "run_times": {"this_calculation": ["r²SCAN+rVV10 relaxation in a fixed cell for the elastic constants, 5 runs (14 atoms, 648 k-points, spin-polarised): from 2.9 min (4 steps) to 13 min (5 steps) on 16 vCPUs, summing to 33 min.", "HSE06+D3 relaxation in a fixed cell for the elastic constants, 5 runs (14 atoms, 3×3×3 k-mesh, spin-polarised): from 3.2 min (1 step) to 70 min (6 steps) on 16 vCPUs, summing to 2.2 h.", "r²SCAN+rVV10 single point for the elastic constants, 9 runs (14 atoms, spin-polarised): from 71 s (3×3×3 k-mesh) to 1.9 min (32 k-points) on 4 vCPUs (AMD EPYC), summing to 13 min.", "r²SCAN+rVV10 single point for the elastic constants, 5 runs (14 atoms, 648 k-points, spin-polarised): 50 s to 3.1 min each on 16 vCPUs, summing to 9.2 min.", "HSE06+D3 single point for the elastic constants, 4 runs (14 atoms, 32 k-points, spin-polarised): 9.4 to 47 min each on 16 vCPUs, summing to 1.8 h.", "Together these used 76 vCPU-hours."]}}